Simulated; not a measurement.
{"formula": "Sr3Pd2Ge3", "space_group": "Cmcm", "property": "optical response and colour of a metal", "method": {"name": "r²SCAN", "program": "dft", "known_error": "In our tests on 21 metals, its reflectance near 633 nm missed the measured one by 4 percentage points in the median, but by 19 to 28 in copper, TiN and AuAl₂, and in an earlier test by 38 in VN."}, "notes": ["The spectrum is that of independent particles, without local fields or spin–orbit coupling. The free electrons' damping isn't calculated, but taken as 0.1 eV. The transitions between bands are smeared by 0.1 eV, and their lifetimes, which would smooth peaks and dips, are left out.", "A reflectance is a flat surface's at normal incidence, and the colour is that of its mirror reflection in daylight. They and ε are means over polarisations. The film is free-standing and has that mean ε, and the sunlight is AM1.5G. The sphere is far smaller than the wavelength, and a value for a range is a mean over photon energy.", "The lowest plasmon is taken as the first energy at which ε₁ rises through zero with an ε₂ under 2, or under 5 if that zero is sharp. The strongest peak of energy loss can lie far higher. Over 8 eV ε₁ often grazes zero, so the plasmon can be many eV wide, and another zero could have counted. Its energy hasn't been tested against measurement."], "structure": {"cell": {"a": 4.476, "b": 11.366, "c": 15.296}, "sites": [["Sr", "4c", 0, 0.1358, 0.25], ["Sr", "8f", 0, 0.4228, 0.1087], ["Pd", "8f", 0, 0.2868, 0.5982], ["Ge", "4c", 0, 0.8315, 0.25], ["Ge", "8f", 0, 0.144, 0.0385]], "relaxed_in": "r²SCAN", "starting_structure": "a calculated one from the Alexandria database"}, "values": {"unscreened_plasma_energy_of_free_electrons_eV": 3.33, "least_unscreened_plasma_energy_over_polarisations_eV": 2.3, "polarisation_of_plasmon_and_onset": "along a", "lowest_plasmon_eV": 12.41, "interband_onset_eV": null, "reflectance_percent": {"450 nm": 43, "550 nm": 45, "633 nm": 48, "650 nm": 50}, "permittivity_at_633_nm": {"ε1": -1.9, "ε2": 11}, "interband_ε2": {"0.5 eV": 38, "0.75 eV": 27, "1 eV": 19, "1.25 eV": 17, "1.5 eV": 17, "2 eV": 11, "3 eV": 7.2, "5 eV": 5.4}, "plasmonic_quality_−ε1/ε2_at_633_nm": 0.16, "colour_CIELAB": {"L*": 73, "a*": 1, "b*": 3, "C*": 3}, "sunlight_absorbed_by_an_opaque_piece_percent": 48, "daylight_through_a_10_nm_film_percent": 38, "width_of_hyperbolic_range_eV": 0.0, "absorption_of_a_small_sphere_in_water_um2_per_um3": {"400 to 700 nm": 26, "700 to 1350 nm": 7.7}, "mean_interband_ε2_from_800_to_2500_nm": 22}, "ground_state": {"method": "r²SCAN", "program": "dft", "energy_above_hull_meV_per_atom": 101, "magnetic_order": "none"}, "notes_on_the_results": {"notes": ["The free electrons' plasma energy is 3.33 eV (4.3 along a, 2.3 along b and 3.0 along c). The plasmon is given for light polarised along a, where the crystal conducts best. That polarisation's ε₁ first rises through zero at 3.11 eV, but with an ε₂ of 5.9 that is too damped to count as a plasmon. The lowest zero that is sharp, or has little loss, is the plasmon at 12.41 eV.", "For light polarised along a, the ε₂ of the transitions between bands is already over 1 at 0.3 eV, the lowest energy that is looked at, so no onset is given. A clear window, in which it stays under 1 just above the plasmon, is looked for only where the plasmon lies under 5 eV.", "At 633 nm, depending on the polarisation, it reflects 44% along a, 47% along b and 53% along c, a contrast of 9 points.", "The absorption of a small sphere of it in water has no strong, clear peak between 0.5 and 5 eV, but rises to 69 μm² per μm³ by 5 eV. The sphere's plasmon needs ε₁ near −3.5 and a small ε₂.", "From 6.44 eV to 7.93 eV, ε₁ is negative for one polarisation and positive for another, and that is the widest of several such stretches. But to count as hyperbolic it has to be larger in size than ε₂ in both, and no such range is 0.05 eV wide. Within that stretch it comes nearest at 7.46 eV, where ε is −0.50 + 3.7i along a, 0.52 + 3.8i along b and 0.02 + 3.5i along c."]}, "run_times": {"this_property": ["r²SCAN single point with independent-particle optics (16 atoms, 160 k-points, 40-point k-mesh for the optics, 269 bands, k·p interpolation between the k-points): 64 s on 16 vCPUs (Intel Xeon)."]}}